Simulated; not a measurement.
{"formula": "La2AgAlSe5", "space_group": "Cmc2_1", "property": "electric field gradients and quadrupole couplings", "method": {"name": "r²SCAN+rVV10", "program": "dft", "known_error": "In our tests on 74 crystals, 83 quadrupole couplings of various elements lay typically 10% from the measured ones, and within 25% four times in five, though small ones can be far off."}, "notes": ["The gradients are for atoms at rest. Vzz is the tensor's principal value of largest size. A coupling is the size of eQVzz/h, for the isotope's tabulated quadrupole moment Q (Stone, IAEA, INDC(NDS)-0833, 2021). A site's number counts its element's sites in the structure's order.", "The remaining notes are on the crystal's structure and ground state.", "r²SCAN+rVV10 puts Cu's and Ag's filled d levels too high, so such a compound's gap is typically 0.6 to 1.1 eV too narrow, and can close."], "caution": "Some of these results are doubtful; see the notes after them.", "structure": {"cell": {"a": 4.101, "b": 18.162, "c": 11.917}, "sites": [["Ag", "4a", 0, 0.2234, 0], ["La", "4a", 0, 0.1217, 0.3401], ["La", "4a", 0, 0.1273, 0.7216], ["Al", "4a", 0, 0.43, 0.5721], ["Se", "4a", 0, 0.0417, 0.9683], ["Se", "4a", 0, 0.2925, 0.3493], ["Se", "4a", 0, 0.3146, 0.6664], ["Se", "4a", 0, 0.3669, 0.0266], ["Se", "4a", 0, 0.4967, 0.746]], "relaxed_in": "r²SCAN+rVV10", "starting_structure": "a calculated one from the Alexandria database"}, "values": {"sites": {"Ag": {"Vzz_1e21_V_per_m2": 2.2, "asymmetry": 0.44}, "La1": {"Vzz_1e21_V_per_m2": 3.67, "asymmetry": 0.11, "isotope": "139La", "quadrupole_coupling_size_MHz": 18.3, "highest_NQR_line_MHz": 3.91}, "La2": {"Vzz_1e21_V_per_m2": 9.05, "asymmetry": 0.85, "isotope": "139La", "quadrupole_coupling_size_MHz": 45.1, "highest_NQR_line_MHz": 8.91}, "Al": {"Vzz_1e21_V_per_m2": 0.55, "asymmetry": 0.68, "Vzz_axis": "at 75° to its shortest bond (to Se)", "isotope": "27Al", "quadrupole_coupling_size_MHz": 1.95, "highest_NQR_line_MHz": 0.544}, "Se1": {"Vzz_1e21_V_per_m2": 16.5, "asymmetry": 0.89}, "Se2": {"Vzz_1e21_V_per_m2": -5.79, "asymmetry": 0.19}, "Se3": {"Vzz_1e21_V_per_m2": 8.82, "asymmetry": 0.3}, "Se4": {"Vzz_1e21_V_per_m2": 2.29, "asymmetry": 0.7}, "Se5": {"Vzz_1e21_V_per_m2": 5.87, "asymmetry": 0.18}}}, "ground_state": {"method": "r²SCAN+rVV10", "program": "dft", "energy_above_hull_meV_per_atom": 32, "magnetic_order": "none"}, "notes_on_the_results": {"notes": ["By Löwdin's projections, Al's p orbital along the axis of Vzz holds 0.56 electrons, and the two across it 0.58 each on average. These counts move charge from anions to cations, so they compare only between sites with like neighbours, and to about 0.03 electron. In our tests an imbalance of under 0.2 electron followed the gradient poorly.", "Where the asymmetry is near 1, Vzz's sign and axis say little."]}, "run_times": {"this_property": ["r²SCAN+rVV10 single point with electric field gradients (18 atoms, 80 k-points): 23 s on 16 vCPUs (AMD EPYC).", "r²SCAN+rVV10 single point (18 atoms, 80 k-points): 30 s on 16 vCPUs (AMD EPYC).", "Together these used 14 vCPU-minutes."]}}